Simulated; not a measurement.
{"formula": "TiAu2Zn", "space_group": "Fm-3m", "property": "Bader charges", "method": {"name": "r²SCAN, with Bader's analysis of the density", "program": "our DFT code", "known_error": "In our tests on over 100 crystals, our DFT code's and VASP's mean charges of an element differed by 0.01 e in the median, and by about 0.3 e at most, in perchlorates, where our DFT code's match a calculation with all the electrons."}, "notes": ["A Bader charge is not an oxidation state: in a salt it's usually smaller, and in an alloy it also counts how the atoms share the space.", "Our own script averages the atoms' charges, and gives any maximum of the density on a bond between two like atoms of a non-metal or metalloid to those atoms.", "Electrons between the atoms, as in an electride, count as an atom's unless the density has a maximum there.", "The values leave out spin–orbit coupling."], "values": {"mean_charges_e": {"Ti": 1.56, "Au": -1.01, "Zn": 0.46}, "mean_basin_volumes_Å3": {"Ti": 9.9, "Au": 21.4, "Zn": 12.1}}, "structure": {"cell": {"a": 6.376}, "sites": [["Ti", "4a", 0, 0, 0], ["Au", "8c", 0.25, 0.25, 0.25], ["Zn", "4b", 0.5, 0.5, 0.5]], "relaxed_in": "r²SCAN", "starting_structure": "a calculated one from the Materials Project"}, "ground_state": {"method": "r²SCAN", "program": "our DFT code", "energy_above_hull_meV_per_atom": 18, "magnetic_order": "none"}, "run_times": {"this_property": ["Our DFT code, r²SCAN single point with Bader charges (4 atoms, 15×15×15 k-mesh): 11 s on 4 vCPUs (AMD EPYC)."]}}